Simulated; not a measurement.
{"formula": "SrZnAl3", "space_group": "I4mm", "property": "electric field gradients and quadrupole couplings", "method": {"name": "r²SCAN", "program": "dft", "known_error": "In our tests on 74 crystals, 83 quadrupole couplings of various elements lay typically 10% from the measured ones, and within 25% four times in five, though small ones can be far off."}, "notes": ["The gradients are for atoms at rest. Vzz is the tensor's principal value of largest size. A coupling is the size of eQVzz/h, for the isotope's tabulated quadrupole moment Q (Stone, IAEA, INDC(NDS)-0833, 2021). A site's number counts its element's sites in the structure's order."], "caution": "Some of these results are doubtful; see the notes after them.", "structure": {"cell": {"a": 4.279, "c": 11.479}, "sites": [["Sr", "2a", 0, 0, 0], ["Zn", "2a", 0, 0, 0.3885], ["Al", "2a", 0, 0, 0.6127], ["Al", "4b", 0, 0.5, 0.2553]], "relaxed_in": "r²SCAN", "starting_structure": "a calculated one from the Alexandria database"}, "values": {"sites": {"Sr": {"Vzz_1e21_V_per_m2": 2.25, "asymmetry": 0.0, "isotope": "87Sr", "quadrupole_coupling_size_MHz": 16.6, "highest_NQR_line_MHz": 2.77}, "Zn": {"Vzz_1e21_V_per_m2": -2.71, "asymmetry": 0.0, "isotope": "67Zn", "quadrupole_coupling_size_MHz": 7.98, "highest_NQR_line_MHz": 2.39}, "Al1": {"Vzz_1e21_V_per_m2": -1.27, "asymmetry": 0.0, "Vzz_axis": "along c (towards a neighbouring Zn)", "isotope": "27Al", "quadrupole_coupling_size_MHz": 4.5, "highest_NQR_line_MHz": 1.35}, "Al2": {"Vzz_1e21_V_per_m2": -1.86, "asymmetry": 0.09, "Vzz_axis": "along c", "isotope": "27Al", "quadrupole_coupling_size_MHz": 6.59, "highest_NQR_line_MHz": 1.97}}}, "ground_state": {"method": "r²SCAN", "program": "dft", "energy_above_hull_meV_per_atom": 0, "magnetic_order": "none"}, "notes_on_the_results": {"notes": ["By Löwdin's projections, Al1's p orbital along the axis of Vzz holds 0.92 electrons, and the two across it 0.75 each on average; Al2's p orbital along the axis of Vzz holds 0.92 electrons, and the two across it 0.72 each on average. These counts move charge from anions to cations, so they compare only between sites with like neighbours, and to about 0.03 electron. In our tests an imbalance of under 0.2 electron followed the gradient poorly.", "At Sr and Zn, a coarser mesh of k-points may change the gradient by up to a quarter, or by 0.04 × 10²¹ V/m² where it is small."]}, "run_times": {"this_property": ["r²SCAN single point with electric field gradients, 2 runs (5 atoms): 18 s (1,944 k-points) and 31 s (4,000 k-points) on 4 vCPUs (AMD EPYC).", "r²SCAN single point (5 atoms, 864 k-points): 14 s on 4 vCPUs (AMD EPYC).", "Together these used 4.2 vCPU-minutes."]}}